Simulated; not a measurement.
{"fragment": "CH3NHC", "formula": "C2H4N", "face": "Ni(111)", "about": "Part of a network of reactions for the thermal atomic layer deposition of Ni on itself. The slab was cut from the crystal at rev-vdW-DF2's lattice (a = 3.497 Å), and is 6.1 Å thick, with its lowest 50% of atoms held. It's a magnet in rev-vdW-DF2, with up to 0.7 μB on an atom, and the learned potentials that proposed its structures take no spin. In rev-vdW-DF2's tests of this slab with Cl, CO and an adatom, a finer k-mesh than the energies' moved an energy of adsorption by up to 0.01 eV (0.8%), a wider cell (where the site was the same) by 0.007 eV (0.4%), and more held layers by 0.01 eV (0.6%), where the percentages are of those energies' mean size. r²SCAN+rVV10 makes the clean slab a stronger magnet than rev-vdW-DF2 does (0.81 μB an atom against 0.65), and can stand apart on it: counted from CH₄ and H₂, it puts a C atom 0.48 eV higher, against at most 0.13 on the pure metals without spin.", "method": "Plane-wave PAW DFT. rev-vdW-DF2 made the structures and vibrations, from starts that learned potentials proposed, and r²SCAN+rVV10, optB88-vdW and RPBE are single points on those structures. optB88-vdW is close kin to rev-vdW-DF2, so their agreement shows little, and RPBE has no dispersion, so it binds large fragments too weakly. A star marks what is adsorbed. Each fragment is alone in its cell on a clean face, where a film that grows is crowded and rough. Energies are electronic, with no zero-point energy unless they say so. The slab is Ni64, with its lowest 32 atoms held, in a cell of 0.85 nm² by 22.5 Å, with a dipole correction. Its k-mesh is 2×2 shifted for structures and 3×3 shifted for energies, which are extrapolated from a Gaussian smearing of 0.2 eV. Each energy had a search for lower electronic states. rev-vdW-DF2's also tested for a magnet, and the other methods have spin only where it found one. Free molecules and solids were relaxed in rev-vdW-DF2 too, in cells and meshes of their own, and each method has one cutoff for them and the slab. Atoms count as bonded within 1.22 times the sum of their covalent radii plus 0.1 Å, and hollows of different stacking aren't told apart. Wavenumbers are with the slab held still, so by the reduced mass the stretch of a bond to one of its atoms is too low, by up to about half where that atom is much the lighter.", "search": "The learned potential PET-MAD relaxed 112 starts, which were made by docking it at random sites. It then tried 64 changes to the lowest. Another learned potential relaxed 144 more starts. DFT relaxed 5 of the proposed structures.", "known_errors": ["Against 9 binding energies of H, O and small molecules on Ru, Rh and Ir, derived from measurements, the mean absolute error was 0.33 eV (29% of the mean size) in rev-vdW-DF2, 0.49 (43%) in r²SCAN+rVV10, 0.33 (29%) in optB88-vdW and 0.29 (25%) in RPBE. In rev-vdW-DF2, all of them were too strong. RPBE's error is mostly that of NH₃ and two alkanes, which it binds too weakly or not at all. In rev-vdW-DF2, 7 differences between them of over 0.2 eV (0.61 on average) were 25% off, and 100% had the right sign. So rev-vdW-DF2 missed our pass mark (0.2 eV and 25%, with differences under 50% off and 85% right in sign). Trends between faces are barely tested. No measured case had a halogen, a precursor or a large ligand, or was on Mo or a compound.", "A random 75 early fragments were searched again, about three times as hard and from another seed. In rev-vdW-DF2 that found a state over 0.1 eV lower (3% of a mean formation energy) in 6 of them, by at most 0.8 eV. The larger ones among them had had about 50 to 65 starts on PET-MAD, where later ones have 112."], "formation_energy_eV": {"reaction": "2 CH4(g) + NH3(g) → CH3NHC* + 3.5 H2(g)", "rev-vdW-DF2": 1.59, "r²SCAN+rVV10": 2.02, "optB88-vdW": 1.59, "RPBE": 2.6, "range": "1.01 eV, 52% of their mean size (0.43 eV without RPBE)", "signs": "agree"}, "in_rev-vdW-DF2": {"bonded": "C to 3 Ni", "bonds_to_the_slab_Å": {"C1–Ni(s)": [1.84, 1.88, 1.89]}, "own_bonds_Å": {"C1–N2": 1.34, "N2–H3": 1.02, "N2–C4": 1.46, "C4–H5": 1.1, "C4–H6": 1.1, "C4–H7": 1.1}, "bader_charge_e": -0.15, "bader_charges_e": {"C1": 0.13, "N2": -1.12, "H3": 0.4, "C4": 0.34, "H5": 0.04, "H6": 0.02, "H7": 0.03}, "work_function_eV": {"clean": 5.33, "with_it": 4.14}, "d_band_centre_of_the_bonded_atoms_when_clean_eV": -1.46, "moment_of_the_cell_μB": {"clean": 41.45, "with_it": 39.79}, "largest_move_of_a_slab_atom_Å": 0.09, "wavenumbers_cm-1": "46 68 102 132 240 329 393 405 598 981 1090 1122 1301 1384 1419 1435 1466 2928 2990 3040 3437", "structure_Å": "C1 0.00 0.00 1.27; N2 -0.02 0.00 2.60; H3 -0.73 -0.57 3.07; C4 1.01 0.63 3.42; H5 1.21 1.64 3.03; H6 0.65 0.70 4.46; H7 1.95 0.05 3.39; Ni(s) -0.08 -1.45 0.08; Ni(s) -1.30 0.69 0.08; Ni(s) 1.20 0.71 0.07"}, "run_times": ["a search for a fragment's poses with the learned potential PET-MAD (71 atoms): 365 s on 16 vCPUs (AMD EPYC).", "relaxations with a learned potential, and not DFT (71 atoms): 22 s on one shared H100.", "rev-vdW-DF2 relaxation of a slab, 6 runs (64 to 71 atoms): 78 to 607 s each on 16 vCPUs (AMD EPYC, Intel Xeon).", "rev-vdW-DF2 single point on a slab, with a search for lower electronic states, 3 runs (64 to 71 atoms): 145 to 413 s each on 16 vCPUs (AMD EPYC, Intel Xeon).", "r²SCAN+rVV10 single point on a slab, with a search for lower electronic states, 2 runs (64 to 71 atoms): 550 to 588 s each on 16 vCPUs (AMD EPYC, Intel Xeon).", "optB88-vdW single point on a slab, with a search for lower electronic states, 2 runs (64 to 71 atoms): 158 to 708 s each on 16 vCPUs (AMD EPYC, Intel Xeon).", "RPBE single point on a slab, with a search for lower electronic states, 2 runs (64 to 71 atoms): 148 to 316 s each on 16 vCPUs (AMD EPYC, Intel Xeon).", "rev-vdW-DF2 force constants of an adsorbate by finite differences in the DFT code, 2 runs (71 atoms): 312 to 1,219 s each on 16 vCPUs (AMD EPYC, Intel Xeon)."]}